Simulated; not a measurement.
{"material": "amorphous SiO₂/largely crystalline HfO₂ with an oxide layer of 75% Ta and 25% Al", "family": "dipole layers between amorphous silica and largely crystalline hafnia", "design": {"dopant": "Al", "codopant": "Ta", "share": 75}, "added_cations_1e14_per_cm2": {"Al": 1.81, "Ta": 5.44}, "method": "Learned potentials made this structure. NEP89 quenched the two films, and PET-MAD relaxed them, and then, with every mass set to 25 u, melted the middle of the stack at 5000 K, held it at 3200 K for 4.5 ps, cooled it to 1400 K in 9 ps and then to 100 K, and relaxed it. r²SCAN at 500 eV (PAW, Γ point, dipole correction) then relaxed it for up to 12 steps, towards 0.12 eV/Å. Atoms tagged 0 stayed where the potentials put them, and those tagged 2 moved as one body. The undoped stacks' and crystalline oxides' values were calculated beforehand in the DFT code, with the same PAW files. A threshold shift is the vacuum step of a blank, which is the same stack with a layer of HfO₂, less this stack's.", "check_against_measurements": "This method missed its check: for six elements, differences between mean shifts were 0.32 V off, where 0.25 was allowed and predicting no change gives 0.44. That supports a large change's direction, and not its size. The other quantities are unchecked. Measured with Al alone, in other stacks: +40 mV for each 10¹⁴/cm² (Suarez-Segovia et al., IEEE Electron Device Letters), and +0.12 V for 0.56 nm of its oxide (Zheng et al., IEEE Transactions on Electron Devices, 2022).", "limits": "There is no silicon channel, gate metal or fixed charge, and the layer was put at the interface by hand. The potentials have no explicit long-range electrostatics. PET-MAD's energies favour large dipoles more than r²SCAN's do, so it probably exaggerates differences between layers. The slab's free faces can set its gap. The melt's height is fixed by an assumed volume for each oxide, which the added thickness mostly repeats.", "note": "This is one small glass. Its step scatters from glass to glass by 0.6 to 1.2 V, depending on the layer, so only the mean of many is a prediction. A state's shares are as the DFT code divides it among the atoms, and another division would give other shares.", "zero_of_the_shifts": "The blank only adds HfO₂ to HfO₂, which should shift nothing, yet its vacuum step lies 0.26 ± 0.05 V from that of the stack with no layer, for an unknown cause. So the zero of these shifts is unsure by about that much, and those from the blank were mostly more negative than the measured ones.", "threshold_shift_of_all_cells_V": {"mean": 0.017, "standard_error": 0.079, "cells": 126, "mean_from_the_stack_with_no_layer": 0.278}, "r2SCAN": {"vacuum_step_hafnia_less_silica_eV": -1.087, "slab_gap_eV": 3.477, "highest_filled_state_shares": {"O": 0.94, "Si": 0.0, "Hf": 0.01, "Ta": 0.01, "Al": 0.04}, "lowest_empty_state_shares": {"O": 0.38, "Si": 0.0, "Hf": 0.19, "Ta": 0.43, "Al": 0.0}, "threshold_shift_V": -0.142, "largest_force_left_eV_per_angstrom": 0.1, "dopants": {"Al": {"effective_coordination_number": 3.94, "oxygen_bond_angstrom": 1.744, "share_of_its_oxygens_on_Si": 0.14, "share_of_its_oxygens_on_Hf": 0.43}, "Ta": {"effective_coordination_number": 4.66, "oxygen_bond_angstrom": 1.914, "share_of_its_oxygens_on_Si": 0.14, "share_of_its_oxygens_on_Hf": 0.75}}, "Si_O_Si_bridges": 44, "oxygens_on_one_Si": 7, "O_O_bonds": 0}, "structure_from_the_learned_potentials": {"cell_angstrom": [10.5, 10.5, 30.0], "elements": "O Si O O Si Si O O O O O Si O Si O Si O O Si O O O O Si Si O Si O Si O Si O O O Si Si O O Si O O O Si O Si O Si Si Si O O O Si Si O O O Si O O O O O O O Si O O O O O O O O O Hf Hf O O O O O O O O Hf O O O O O O O Hf O O O O O O Hf Hf O O O O Hf O Hf Hf O O O Hf Hf O O O O Hf O O O Hf O Hf O O O Hf Hf Hf O Hf O Hf O Hf Hf Hf Hf O O Hf Ta O O O O O O O O O O O Al O O O Ta Ta Ta O Al Ta O O Ta O", "tags": "10000011001001100010110110111100101010111001000100110000111000100000101021221112222212211222121221111221111112211112122111212222222222111122111111111111111111111111111111", "positions_angstrom": [[8.318, 9.474, 9.865], [5.124, 1.172, 6.473], [5.323, 3.706, 8.811], [8.865, 1.651, 6.176], [7.66, 2.62, 6.695], [10.136, 1.412, 7.146], [7.01, 4.249, 12.018], [3.692, 0.766, 10.542], [8.237, 4.099, 6.442], [4.528, 6.225, 8.817], [10.079, 9.37, 11.931], [8.641, 9.618, 8.303], [7.549, 8.554, 5.451], [3.546, 1.387, 12.071], [2.949, 2.868, 12.172], [0.167, 6.698, 8.837], [8.772, 8.165, 7.601], [3.753, 8.69, 9.278], [2.977, 10.056, 9.682], [9.89, 0.076, 8.024], [9.168, 3.87, 10.331], [5.04, 1.32, 12.716], [0.75, 8.021, 8.041], [9.678, 7.819, 11.674], [2.501, 9.33, 12.388], [2.434, 0.303, 8.337], [7.19, 8.732, 10.783], [8.053, 7.766, 11.746], [2.224, 3.896, 11.155], [3.35, 4.475, 10.211], [5.025, 7.752, 8.862], [9.002, 6.321, 5.632], [6.347, 1.766, 10.49], [10.246, 2.674, 8.175], [8.5, 4.183, 11.771], [6.013, 2.256, 9.008], [2.542, 0.392, 12.854], [3.163, 4.462, 7.414], [10.205, 2.705, 9.842], [1.476, 5.118, 11.879], [6.383, 9.862, 11.575], [3.552, 1.296, 6.093], [1.809, 5.321, 7.111], [1.678, 8.489, 13.462], [9.44, 5.14, 6.661], [1.423, 5.681, 8.664], [2.34, 0.419, 6.727], [0.418, 5.445, 13.059], [8.935, 7.883, 5.992], [7.305, 10.165, 7.578], [2.01, 9.371, 10.834], [9.664, 4.387, 12.858], [4.047, 4.688, 8.806], [1.264, 8.144, 6.492], [5.156, 1.198, 8.111], [0.493, 4.634, 6.391], [6.204, 7.834, 9.933], [6.363, 0.956, 11.874], [9.826, 1.438, 10.851], [9.471, 5.82, 8.138], [0.996, 1.225, 6.321], [10.416, 8.448, 5.588], [10.207, 6.902, 12.874], [2.024, 6.709, 6.245], [6.22, 2.295, 5.983], [6.49, 9.203, 6.53], [7.465, 2.416, 8.299], [5.609, 8.139, 7.386], [10.228, 7.17, 10.3], [2.268, 9.375, 6.204], [1.215, 3.042, 10.24], [5.518, 10.246, 5.796], [4.416, 5.018, 24.499], [3.12, 9.3, 19.63], [6.9, 10.267, 22.731], [8.375, 3.268, 24.118], [3.308, 6.706, 17.077], [6.546, 10.189, 19.467], [7.094, 5.49, 15.943], [1.65, 3.264, 22.732], [4.418, 8.516, 24.495], [6.897, 3.269, 22.736], [9.623, 3.276, 22.531], [4.418, 1.517, 24.496], [0.014, 1.533, 13.733], [5.785, 5.018, 23.026], [4.376, 10.27, 22.538], [1.793, 8.161, 16.696], [6.459, 8.522, 14.52], [1.65, 6.764, 22.734], [1.976, 1.512, 24.546], [9.67, 1.52, 24.484], [8.091, 1.952, 18.976], [0.537, 5.015, 23.017], [7.537, 4.73, 18.368], [7.23, 8.519, 24.547], [1.975, 5.012, 24.547], [4.517, 0.523, 18.309], [5.695, 1.552, 20.9], [5.593, 4.559, 20.852], [1.482, 10.462, 20.321], [0.54, 8.514, 23.015], [4.372, 6.77, 22.54], [2.831, 6.471, 19.254], [9.794, 4.512, 16.179], [8.174, 8.018, 20.342], [4.221, 3.054, 20.429], [7.743, 1.18, 12.722], [8.844, 5.927, 16.962], [0.54, 1.514, 23.014], [7.231, 1.517, 24.546], [1.764, 5.325, 17.11], [5.61, 3.052, 18.791], [6.373, 1.273, 17.851], [1.256, 4.888, 19.028], [1.976, 8.516, 24.546], [0.035, 3.344, 18.698], [6.899, 6.767, 22.736], [1.653, 10.265, 22.729], [8.0, 8.922, 15.656], [4.001, 9.954, 15.427], [10.021, 6.233, 18.629], [9.669, 5.02, 24.492], [7.236, 3.585, 20.102], [9.67, 8.516, 24.487], [8.376, 6.766, 24.119], [4.37, 3.273, 22.541], [9.623, 6.768, 22.53], [7.228, 5.017, 24.549], [3.121, 3.263, 24.125], [8.377, 10.266, 24.116], [5.788, 1.517, 23.024], [9.626, 10.268, 22.53], [3.123, 10.264, 24.122], [9.59, 10.04, 18.986], [2.918, 9.88, 17.211], [0.268, 1.425, 20.688], [0.628, 8.643, 15.103], [3.122, 6.764, 24.125], [5.788, 8.518, 23.024], [3.069, 7.572, 20.781], [8.276, 4.962, 20.915], [0.617, 5.365, 20.903], [9.392, 6.422, 20.518], [6.178, 4.323, 17.036], [4.028, 8.738, 12.612], [1.145, 5.486, 14.453], [5.023, 8.53, 20.91], [3.924, 6.994, 15.101], [7.49, 10.319, 16.994], [9.903, 1.436, 16.761], [6.294, 2.566, 16.339], [1.156, 8.461, 20.936], [1.375, 10.402, 15.705], [2.688, 3.695, 19.551], [4.562, 5.142, 17.211], [0.997, 4.398, 15.813], [1.623, 2.827, 15.657], [3.205, 1.114, 20.642], [1.424, 0.504, 18.396], [4.716, 10.344, 20.268], [10.062, 1.57, 18.58], [4.596, 8.543, 14.423], [7.771, 7.849, 17.521], [0.625, 1.483, 15.444], [9.534, 0.58, 12.564], [9.371, 9.77, 14.454], [9.524, 7.53, 15.775], [7.994, 9.132, 18.902], [4.214, 8.371, 17.534]]}, "structure_after_r2SCAN": {"cell_angstrom": [10.5, 10.5, 30.0], "elements": "O Si O O Si Si O O O O O Si O Si O Si O O Si O O O O Si Si O Si O Si O Si O O O Si Si O O Si O O O Si O Si O Si Si Si O O O Si Si O O O Si O O O O O O O Si O O O O O O O O O Hf Hf O O O O O O O O Hf O O O O O O O Hf O O O O O O Hf Hf O O O O Hf O Hf Hf O O O Hf Hf O O O O Hf O O O Hf O Hf O O O Hf Hf Hf O Hf O Hf O Hf Hf Hf Hf O O Hf Ta O O O O O O O O O O O Al O O O Ta Ta Ta O Al Ta O O Ta O", "tags": "10000011001001100010110110111100101010111001000100110000111000100000101021221112222212211222121221111221111112211112122111212222222222111122111111111111111111111111111111", "positions_angstrom": [[8.317, 9.463, 9.863], [5.124, 1.172, 6.473], [5.323, 3.706, 8.811], [8.865, 1.651, 6.176], [7.66, 2.62, 6.695], [10.136, 1.412, 7.146], [6.913, 4.296, 11.811], [3.679, 0.767, 10.54], [8.237, 4.099, 6.442], [4.528, 6.225, 8.817], [10.097, 9.38, 11.907], [8.641, 9.618, 8.303], [7.549, 8.554, 5.451], [3.524, 1.388, 12.068], [2.95, 2.88, 12.17], [0.167, 6.698, 8.837], [8.772, 8.165, 7.601], [3.753, 8.69, 9.278], [2.971, 10.054, 9.679], [9.89, 0.076, 8.024], [9.194, 3.882, 10.297], [5.013, 1.304, 12.717], [0.75, 8.021, 8.041], [9.698, 7.834, 11.666], [2.479, 9.343, 12.357], [2.434, 0.303, 8.337], [7.2, 8.721, 10.795], [8.076, 7.738, 11.733], [2.196, 3.86, 11.128], [3.316, 4.462, 10.191], [5.025, 7.752, 8.862], [9.002, 6.321, 5.632], [6.32, 1.727, 10.477], [10.246, 2.674, 8.175], [8.416, 4.223, 11.668], [6.013, 2.256, 9.008], [2.497, 0.404, 12.831], [3.163, 4.462, 7.414], [10.19, 2.671, 9.845], [1.375, 5.062, 11.806], [6.445, 9.859, 11.63], [3.552, 1.296, 6.093], [1.809, 5.321, 7.111], [1.72, 8.49, 13.471], [9.44, 5.14, 6.661], [1.423, 5.681, 8.664], [2.34, 0.419, 6.727], [0.355, 5.419, 13.008], [8.935, 7.883, 5.992], [7.305, 10.165, 7.578], [1.977, 9.38, 10.805], [9.513, 4.487, 12.809], [4.047, 4.688, 8.806], [1.264, 8.144, 6.492], [5.156, 1.198, 8.111], [0.493, 4.634, 6.391], [6.191, 7.85, 9.945], [6.346, 0.962, 11.885], [9.754, 1.426, 10.841], [9.471, 5.82, 8.138], [0.996, 1.225, 6.321], [10.416, 8.448, 5.588], [10.267, 6.948, 12.884], [2.024, 6.709, 6.245], [6.22, 2.295, 5.983], [6.49, 9.203, 6.53], [7.465, 2.416, 8.299], [5.609, 8.139, 7.386], [10.239, 7.158, 10.304], [2.268, 9.375, 6.204], [1.217, 2.948, 10.238], [5.518, 10.246, 5.796], [4.11, 4.874, 24.413], [2.793, 9.15, 19.589], [6.595, 10.123, 22.645], [8.07, 3.123, 24.032], [3.12, 6.61, 17.022], [6.198, 10.026, 19.348], [6.924, 5.31, 15.772], [1.345, 3.12, 22.646], [4.112, 8.372, 24.41], [6.592, 3.124, 22.65], [9.317, 3.132, 22.445], [4.113, 1.373, 24.41], [-0.048, 1.529, 13.709], [5.48, 4.874, 22.94], [4.07, 10.125, 22.453], [1.59, 8.034, 16.582], [6.29, 8.472, 14.488], [1.345, 6.62, 22.649], [1.67, 1.368, 24.46], [9.365, 1.375, 24.398], [7.804, 1.827, 18.903], [0.231, 4.87, 22.932], [7.315, 4.608, 18.208], [6.924, 8.374, 24.461], [1.669, 4.868, 24.462], [4.178, 0.444, 18.254], [5.38, 1.371, 20.822], [5.343, 4.417, 20.771], [1.168, 10.317, 20.248], [0.234, 8.369, 22.929], [4.066, 6.625, 22.454], [2.595, 6.349, 19.193], [9.666, 4.462, 16.038], [7.873, 7.887, 20.223], [3.968, 2.9, 20.336], [7.702, 1.272, 12.734], [8.638, 5.826, 16.808], [0.235, 1.369, 22.928], [6.925, 1.372, 24.46], [1.596, 5.22, 17.063], [5.37, 2.94, 18.701], [6.056, 1.158, 17.786], [1.004, 4.749, 18.94], [1.67, 8.371, 24.46], [-0.233, 3.211, 18.647], [6.594, 6.623, 22.65], [1.347, 10.12, 22.643], [7.837, 8.902, 15.571], [3.822, 9.877, 15.417], [9.778, 6.102, 18.507], [9.363, 4.875, 24.406], [7.0, 3.531, 19.975], [9.365, 8.372, 24.401], [8.071, 6.621, 24.033], [4.065, 3.128, 22.455], [9.318, 6.624, 22.444], [6.923, 4.873, 24.463], [2.815, 3.119, 24.039], [8.071, 10.121, 24.03], [5.482, 1.372, 22.938], [9.321, 10.124, 22.444], [2.817, 10.119, 24.036], [9.263, 9.914, 18.888], [2.676, 9.78, 17.166], [-0.053, 1.277, 20.597], [0.475, 8.539, 14.999], [2.817, 6.619, 24.039], [5.483, 8.373, 22.938], [2.754, 7.421, 20.727], [8.059, 4.908, 20.744], [0.382, 5.256, 20.81], [9.198, 6.375, 20.402], [5.974, 4.191, 16.879], [4.008, 8.763, 12.543], [1.107, 5.354, 14.382], [4.712, 8.377, 20.838], [3.772, 6.919, 15.06], [7.218, 10.231, 16.919], [9.669, 1.352, 16.681], [6.024, 2.404, 16.245], [0.783, 8.295, 20.837], [1.156, 10.3, 15.655], [2.437, 3.569, 19.483], [4.402, 5.072, 17.123], [0.879, 4.297, 15.751], [1.491, 2.714, 15.708], [2.889, 0.976, 20.57], [1.116, 0.355, 18.331], [4.403, 10.191, 20.206], [9.762, 1.447, 18.516], [4.423, 8.479, 14.395], [7.554, 7.743, 17.369], [0.459, 1.407, 15.449], [9.456, 0.561, 12.58], [9.21, 9.749, 14.334], [9.331, 7.468, 15.65], [7.677, 9.0, 18.786], [3.977, 8.286, 17.538]]}, "run_times": ["melt and quench of 2 cells with the learned potential PET-MAD, 64 runs (170 atoms): 2,696 to 5,265 s each on 4 vCPUs (AMD EPYC, Intel Xeon).", "r²SCAN relaxation, 128 runs (170 atoms): 122 to 1,030 s each on 16 vCPUs (AMD EPYC, Intel Xeon).", "HSE06 single point, 4 runs (170 atoms): 577 to 1,175 s each on 16 vCPUs (Intel Xeon)."]}